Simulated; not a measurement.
{"formula": "AgGaSeS", "space_group": "I2_12_12_1", "property": "point defect", "of": {"defect": "S vacancy"}, "method": {"name": "HSE06 supercell at one k-point, with the atoms held where r²SCAN left them after a search in PBEsol, and corrected for its size", "program": "VASP 6.6.1, with our DFT code for the band gap and the permittivities, and pydefect 0.10.1 for the correction", "known_error": "Seven anion vacancies' levels were 0.5 eV from measured ones on average."}, "notes": ["Charges from +2 to −2 were calculated, in a supercell of 48 atoms whose images lie 10.8 Å apart. There, at one mean-value k-point, away from Γ, VASP relaxed eleven defect structures with PBEsol, and then, with r²SCAN, the best at each charge that the defect held. A relaxation stops, often at its first step in the second functional, once it is predicted to gain under 4 meV more in the first or 8 meV in the second, and that gain is counted. One that runs out of steps may have up to 50 meV left. The size correction (after Kumagai and Oba) uses a static permittivity taken as 9.8 to 10.1 by axis. In our DFT code's perturbation theory with r²SCAN a polar vibration is too near zero in frequency to fix the permittivity, and that vibration is taken as real and very soft.", "Only the nearest neighbours are listed, so longer bonds may be left out.", "The remaining notes are on the crystal's structure and ground state.", "r²SCAN puts Cu's and Ag's filled d levels too high, so such a compound's gap is typically 0.6 to 1.1 eV too narrow, and can close."], "structure": {"cell": {"a": 5.767, "b": 5.989, "c": 10.694}, "sites": [["Ag", "4c", 0, 0.25, 0.1056], ["Ga", "4c", 0, 0.25, 0.6229], ["Se", "4a", 0.2736, 0, 0.25], ["S", "4b", 0.25, 0.5467, 0]], "relaxed_in": "r²SCAN", "starting_structure": "a calculated one from the Open Quantum Materials Database"}, "values": {"host_band_gap_eV": 1.86, "stable_charges": [2, 0, -1], "transition_levels": [{"charges": "+2/0", "above_valence_band_eV": 0.82, "below_conduction_band_eV": 1.05}, {"charges": "0/-1", "above_valence_band_eV": 1.5, "below_conduction_band_eV": 0.36}]}, "ground_state": {"method": "r²SCAN", "program": "our DFT code", "energy_above_hull_meV_per_atom": 4, "magnetic_order": "none"}, "notes_on_the_results": {"notes": ["VASP then ran HSE06 on five of the defect's structures and on the perfect cell, with the atoms held. Those are the states that were stable in r²SCAN or might become so, and the hybrid hasn't tested any other charge. The valence-band top is the perfect cell's highest level, moved by r²SCAN's step from its k-point to the true top, and the gap of 1.9 eV is HSE06's by our DFT code.", "As the Fermi level rises through the gap, the defect's charge goes from +2 to 0, then −1. (+2/0) lies 0.82 eV above the valence-band top and 1.05 eV below the conduction-band bottom. It takes more than one electron at once (negative U), and there the charge +1 lies 0.89 eV higher. (0/−1) lies 1.50 eV above the valence-band top and 0.36 eV below the conduction-band bottom.", "Counting from the valence-band top, the study from r²SCAN's energies, in the same gap, has (+2/0) at 0.67 eV; (0/−1) at 1.47 eV.", "At a charge of +2, its 2 nearest Ga (at first 2.30 Å away) move about 0.8 Å outwards, and its 2 nearest Ag (at first 2.55 Å away) move about 0.8 Å outwards. At a charge of 0, one Ag atom nearby moves 1.2 Å towards the site, and then has 1 Ag at 2.65 Å, 2 Se at 2.66 to 2.96 Å and 2 Ga at 2.78 to 2.81 Å, while one other Ag atom moves 1.1 Å towards the site. At a charge of −1, with one unpaired electron and 56% of the atoms' spin on two Ga and two Se, one Ag atom nearby moves 1.2 Å towards the site, and then has 1 Ag at 2.66 Å, 2 Se at 2.67 to 2.93 Å and 2 Ga at 2.74 to 2.83 Å, while one other Ag atom moves 1.2 Å towards the site.", "The remaining notes are on the crystal's structure and ground state.", "An estimate puts this formula's other structure higher. It rests on a stored DFT result in our DFT code's r²SCAN+rVV10, shifted by a fit to the scale of our DFT code's r²SCAN. Only the shift depends on a structure that a learned potential relaxed."]}, "run_times": {"this_property": ["Our DFT code, r²SCAN single point (8 atoms, 72 k-points): 7 s on 4 vCPUs (AMD EPYC).", "Our DFT code, HSE06 single point with band energies (8 atoms, 75 k-points, bands at 3 k-points): 74 s on 16 vCPUs (AMD EPYC).", "Our DFT code, r²SCAN single point with band energies (8 atoms, 5×5×5 k-mesh, bands at 4 k-points): 13 s on 4 vCPUs (AMD EPYC).", "Our DFT code, r²SCAN DFPT Γ-point phonons, permittivity and Born charges with their ground state (8 atoms, 128 k-points, 432-point k-mesh for the density and further k-points of its own for the field's response): 1.7 min on 16 vCPUs (AMD EPYC).", "pydefect, finite-size charge corrections, 18 runs: 2 to 3 s each on 4 vCPUs, summing to 41 s.", "Its runs, timed or not, include those on the perfect crystal, and the semilocal search for the defect's structures."]}}